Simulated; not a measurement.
{"material": "amorphous La₀.₆Dy₀.₄O₁.₅ on 4H-SiC", "family": "amorphous insulators on GaN and silicon carbide", "design": {"channel": "4H-SiC", "host": "La", "guest": "Dy", "share": 0.4, "nitrogen": 0}, "what": "one cell of amorphous La₀.₆Dy₀.₄O₁.₅", "formula": "Dy15La23O57", "method": "Quenched from the melt with the learned potential PET-MAD, which also gave the vibrations, and relaxed with its cell in r²SCAN (our DFT code). The gap with vibrations is from one snapshot, so its difference from the gap at rest is noisy. A gap is at Γ. It passes over one filled level for every 20 anions, and up to as many empty ones that are spread over fewer than ten atoms. The optical permittivity is from r²SCAN in VASP.", "check_against_measurements": {"summary": "Barriers for holes were compared with 18 photoemission values from three groups, mostly of simple oxides on GaN. A change of insulator within one group's values was 0.63 eV off, against 1.03 eV for predicting no change, but among the metal oxides alone it was hardly better than predicting no change. Barriers for electrons failed the same check (1.6 eV off, no better than no change), and oxynitrides, the interface's own dipole and the other properties are unchecked.", "properties": {"barrier for holes": {"bar": "missed, with an error in a change of 0.63 eV, where 0.5 was allowed and predicting no change gives 1.03", "least_change_taken_as_resolved": "0.65 eV"}}, "failed": {"barrier for electrons": "an error in a change of 1.63 eV, against a bar of 0.50 and 1.60 for predicting no change"}}, "known_limit": "Against 12 measured cases on GaN and SiC, ten of this method's conduction edges were within about 0.8 eV, as often high as low. MgO's was about 3 eV too low, and that of an oxide of Al and Ti 1.5 eV too high. So a change in the barrier for electrons between insulators was no better than predicting none. Where our DFT code holds a lanthanide's 4f shell in the core, it uses pslibrary's PAW files with an added f projector. That projector was set by agreement with VASP, so a repeat in VASP isn't wholly independent.", "caveats": ["The learned potential treated Dy as Y. DFT has Dy with its 4f shell in the core, so the edges leave out any 4f levels.", "By our own rule, a cell is partly crystallised if its cations' strongest Bragg peak is over half a perfect crystal's. Glassy ones have 0.15 to 0.4 of it, and some lie between.", "The hybrid's gaps of these glasses can miss those of real films by about 2 eV either way. Silica's is 9.9 eV against a measured 8.9 (Afanas'ev and Stesmans, 2000), and MgO's barriers on GaN are 2.3 eV for holes and 0.1 for electrons, against a measured 1.2 and 2.8 (Supardan and colleagues, 2019)."], "quench_ps": 13.8, "partly_crystallised": false, "density_g_cm3": 6.962, "optical_permittivity_zz": 4.111, "gap_ev": {"r2scan": 3.698, "hse06": 4.708, "dielectric_dependent_pbe0": 5.391, "dielectric_dependent_pbe0_with_vibrations": 5.172}, "cations": {"Dy": {"anions_around": 5.933, "median_bond_angstrom": 2.27}, "La": {"anions_around": 6.609, "median_bond_angstrom": 2.473}}, "largest_force_left_ev_angstrom": 0.047, "structure_from_learned_potential": {"lattice_angstrom": [[11.703, 0.0, 0.0], [0.0, 11.703, 0.0], [0.0, 0.0, 11.703]], "sites_fractional": [["O", 0.1408, 0.6931, 0.2978], ["Dy", 0.8238, 0.584, 0.6382], ["O", 0.261, 0.9451, 0.8495], ["O", 0.5113, 0.6632, 0.7926], ["La", 0.5673, 0.4768, 0.8939], ["O", 0.9755, 0.4859, 0.7067], ["O", 0.3831, 0.6229, 0.1957], ["O", 0.4293, 0.0425, 0.486], ["O", 0.993, 0.705, 0.9009], ["O", 0.7407, 0.5264, 0.8008], ["O", 0.7926, 0.0797, 0.3116], ["O", 0.2309, 0.4017, 0.7053], ["O", 0.2289, 0.8856, 0.5062], ["La", 0.1165, 0.552, 0.8415], ["Dy", 0.8319, 0.231, 0.2195], ["Dy", 0.0418, 0.4298, 0.0937], ["O", 0.1557, 0.5821, 0.0451], ["La", 0.9954, 0.6948, 0.1353], ["O", 0.6619, 0.9297, 0.796], ["O", 0.8169, 0.1, 0.073], ["La", 0.6479, 0.1696, 0.9867], ["La", 0.9387, 0.4567, 0.4151], ["La", 0.4152, 0.8226, 0.4881], ["La", 0.5992, 0.4714, 0.4511], ["O", 0.4453, 0.8793, 0.6876], ["La", 0.3682, 0.5468, 0.6854], ["O", 0.8224, 0.7802, 0.0907], ["O", 0.7156, 0.3592, 0.9968], ["O", 0.9048, 0.6519, 0.4772], ["O", 0.1954, 0.1644, 0.5115], ["La", 0.3748, 0.0438, 0.0877], ["Dy", 0.7273, 0.2463, 0.6125], ["O", 0.0043, 0.9421, 0.5926], ["La", 0.0471, 0.1475, 0.9622], ["O", 0.6852, 0.3515, 0.2516], ["O", 0.7775, 0.419, 0.5378], ["La", 0.3973, 0.2516, 0.5287], ["La", 0.0522, 0.7911, 0.4573], ["O", 0.9014, 0.8572, 0.3397], ["O", 0.9198, 0.4966, 0.2284], ["O", 0.6585, 0.8707, 0.2653], ["O", 0.6337, 0.605, 0.029], ["La", 0.5581, 0.7364, 0.1582], ["La", 0.1429, 0.2463, 0.2956], ["O", 0.59, 0.2365, 0.4706], ["O", 0.5532, 0.1198, 0.1569], ["La", 0.6164, 0.0411, 0.4066], ["Dy", 0.3847, 0.8021, 0.852], ["La", 0.2169, 0.0188, 0.6693], ["O", 0.003, 0.2551, 0.1408], ["O", 0.4227, 0.3979, 0.369], ["La", 0.2688, 0.5297, 0.3619], ["O", 0.1201, 0.8426, 0.0817], ["Dy", 0.4977, 0.2838, 0.233], ["La", 0.0794, 0.3037, 0.6368], ["O", 0.6693, 0.615, 0.2882], ["Dy", 0.6195, 0.7797, 0.6808], ["O", 0.3372, 0.167, 0.2685], ["Dy", 0.7423, 0.7485, 0.4033], ["Dy", 0.27, 0.0252, 0.3779], ["O", 0.9425, 0.2573, 0.3777], ["O", 0.8074, 0.7606, 0.7143], ["La", 0.8626, 0.3783, 0.8541], ["O", 0.4956, 0.4153, 0.6244], ["Dy", 0.8113, 0.9412, 0.1858], ["La", 0.7989, 0.6961, 0.9112], ["Dy", 0.7438, 0.4957, 0.1431], ["Dy", 0.2671, 0.7721, 0.1728], ["Dy", 0.5233, 0.0526, 0.751], ["O", 0.1444, 0.1752, 0.7783], ["O", 0.2315, 0.1628, 0.0178], ["O", 0.9861, 0.9803, 0.867], ["O", 0.1293, 0.4114, 0.4427], ["Dy", 0.109, 0.8473, 0.8985], ["O", 0.3732, 0.156, 0.7018], ["O", 0.6433, 0.2021, 0.7743], ["La", 0.8503, 0.9729, 0.7238], ["O", 0.7637, 0.0707, 0.5583], ["O", 0.2342, 0.7069, 0.8007], ["O", 0.3561, 0.4751, 0.8904], ["O", 0.0957, 0.0464, 0.3143], ["Dy", 0.3274, 0.4893, 0.0759], ["O", 0.8951, 0.2357, 0.7094], ["O", 0.0553, 0.3591, 0.9201], ["O", 0.4674, 0.101, 0.9223], ["O", 0.4691, 0.3632, 0.0694], ["La", 0.3085, 0.2594, 0.8572], ["O", 0.3626, 0.6327, 0.504], ["O", 0.2072, 0.4082, 0.1938], ["La", 0.943, 0.0637, 0.4413], ["O", 0.3603, 0.8874, 0.2817], ["O", 0.6622, 0.6389, 0.5484], ["O", 0.6204, 0.8603, 0.5038], ["O", 0.406, 0.8274, 0.041], ["O", 0.8907, 0.5303, 0.011]]}, "structure_after_r2scan": {"lattice_angstrom": [[11.327, 0.079, 0.138], [0.079, 12.002, -0.325], [0.138, -0.325, 11.492]], "sites_fractional": [["O", 0.1468, 0.692, 0.3032], ["Dy", 0.8181, 0.5795, 0.6377], ["O", 0.248, 0.9598, 0.8972], ["O", 0.5246, 0.6971, 0.8067], ["La", 0.5775, 0.4083, 0.8989], ["O", 0.9766, 0.4848, 0.7028], ["O", 0.3883, 0.6342, 0.203], ["O", 0.4221, 0.0549, 0.5203], ["O", 0.9857, 0.6962, 0.9077], ["O", 0.7383, 0.4865, 0.7921], ["O", 0.7979, 0.0776, 0.3129], ["O", 0.2519, 0.4395, 0.6682], ["O", 0.2076, 0.8981, 0.5284], ["La", 0.13, 0.5568, 0.8309], ["Dy", 0.8229, 0.2187, 0.1946], ["Dy", 0.0526, 0.4298, 0.0794], ["O", 0.1658, 0.5852, 0.0436], ["La", 0.9859, 0.6914, 0.1339], ["O", 0.6569, 0.9614, 0.8019], ["O", 0.8457, 0.0657, 0.0588], ["La", 0.6624, 0.1236, 0.9646], ["La", 0.9421, 0.4515, 0.405], ["La", 0.4014, 0.822, 0.4956], ["La", 0.5978, 0.4875, 0.4336], ["O", 0.4313, 0.9011, 0.6988], ["La", 0.4127, 0.5539, 0.6964], ["O", 0.7812, 0.7721, 0.0774], ["O", 0.7427, 0.3162, 0.0184], ["O", 0.9061, 0.6492, 0.4826], ["O", 0.1684, 0.1525, 0.5393], ["La", 0.3851, 0.0411, 0.096], ["Dy", 0.6984, 0.2776, 0.6093], ["O", 0.9061, 0.9302, 0.5251], ["La", 0.0572, 0.0974, 0.9813], ["O", 0.6868, 0.3591, 0.2591], ["O", 0.7725, 0.4302, 0.5219], ["La", 0.3902, 0.27, 0.5295], ["La", 0.0392, 0.7957, 0.4496], ["O", 0.9059, 0.8095, 0.2949], ["O", 0.9321, 0.5096, 0.2205], ["O", 0.6582, 0.8695, 0.2758], ["O", 0.6254, 0.5668, 0.0311], ["La", 0.5722, 0.7311, 0.1526], ["La", 0.1528, 0.2435, 0.2608], ["O", 0.578, 0.2423, 0.4463], ["O", 0.5785, 0.1178, 0.1559], ["La", 0.6065, 0.0414, 0.4066], ["Dy", 0.3898, 0.8274, 0.8665], ["La", 0.221, 0.0285, 0.7005], ["O", 0.9965, 0.2573, 0.1038], ["O", 0.4193, 0.4052, 0.3667], ["La", 0.2638, 0.531, 0.3726], ["O", 0.1071, 0.8436, 0.086], ["Dy", 0.5072, 0.279, 0.2375], ["La", 0.0988, 0.3155, 0.6447], ["O", 0.6762, 0.6166, 0.2898], ["Dy", 0.6184, 0.7958, 0.6852], ["O", 0.3497, 0.1646, 0.2963], ["Dy", 0.7434, 0.7515, 0.4079], ["Dy", 0.2605, 0.0336, 0.4023], ["O", 0.9416, 0.2656, 0.3381], ["O", 0.7999, 0.7594, 0.7255], ["La", 0.8787, 0.3608, 0.8493], ["O", 0.5265, 0.4006, 0.6288], ["Dy", 0.8154, 0.9286, 0.1884], ["La", 0.7823, 0.6652, 0.9075], ["Dy", 0.7502, 0.4831, 0.1421], ["Dy", 0.2652, 0.7765, 0.1798], ["Dy", 0.5244, 0.068, 0.7114], ["O", 0.1338, 0.1753, 0.814], ["O", 0.2315, 0.1644, 0.0628], ["O", 0.0139, 0.9658, 0.8082], ["O", 0.1367, 0.3903, 0.4364], ["Dy", 0.1036, 0.8333, 0.8964], ["O", 0.3689, 0.1874, 0.7183], ["O", 0.6494, 0.2373, 0.7947], ["La", 0.84, 0.9717, 0.7081], ["O", 0.6866, 0.0908, 0.5923], ["O", 0.2452, 0.7231, 0.8115], ["O", 0.3724, 0.4678, 0.8873], ["O", 0.0944, 0.0588, 0.3158], ["Dy", 0.3418, 0.5014, 0.0781], ["O", 0.8971, 0.2388, 0.6437], ["O", 0.093, 0.3815, 0.8966], ["O", 0.465, 0.0994, 0.9217], ["O", 0.4591, 0.346, 0.069], ["La", 0.305, 0.2622, 0.896], ["O", 0.3816, 0.6315, 0.5098], ["O", 0.215, 0.4141, 0.1858], ["La", 0.9454, 0.1104, 0.4534], ["O", 0.3498, 0.8903, 0.3042], ["O", 0.6537, 0.6468, 0.5558], ["O", 0.6088, 0.8637, 0.5093], ["O", 0.4149, 0.8379, 0.0579], ["O", 0.8896, 0.5106, 0.997]]}, "run_times": ["r²SCAN and HSE06 on the channel's crystal in our DFT code (8 atoms): 8 s on 16 vCPUs (Intel Xeon).", "melt, quench and vibrations of the glass with PET-MAD, 6 runs (95 atoms): 2,248 to 2,286 s each on 4 vCPUs (AMD EPYC).", "r²SCAN relaxation of the glass in our DFT code, 6 runs (95 atoms): 242 to 998 s each on 16 vCPUs (AMD EPYC, Intel Xeon).", "levels of the glass in our DFT code, once with HSE06 and twice with dielectric-dependent PBE0, 6 runs (95 atoms): 350 to 431 s each on 16 vCPUs (AMD EPYC, Intel Xeon).", "melt and quench of the insulator on the channel with PET-MAD, 10 runs (265 atoms): 648 to 1,940 s each on 16 vCPUs (AMD EPYC, Intel Xeon).", "r²SCAN relaxation of the stack in our DFT code, 10 runs (361 atoms): 210 to 653 s each on 16 vCPUs (AMD EPYC, Intel Xeon)."]}